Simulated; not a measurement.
{"formula": "InP", "space_group": "F-43m", "property": "an insulator's quasiparticle gap, as photoemission measures it", "method": {"name": "G₀W₀, starting from the crystal as relaxed in r²SCAN+rVV10", "program": "dft", "settings": {"start": "PBE"}, "as_run": ["G₀W₀ from PBE, by the DFT code, on the structure that r²SCAN+rVV10 relaxed in the DFT code, with the screening's full dependence on frequency and without spin–orbit coupling or phonons."], "by_quantity": ["band gap, least direct gap: G₀W₀ from PBE"], "in_general": "One step of many-body perturbation theory corrects a starting functional's band edges for screened exchange and correlation. Excitons, phonons and spin–orbit coupling, which usually lower absorption edges, are left out. Started from r²SCAN it averaged 0.1 eV above 24 simple solids' measured gaps, and started from HSE06 0.3, scattering by 0.2. From r²SCAN, shallow filled d levels left gaps too narrow, by 1.4 eV in CuCl and 0.5 in ZnO, probably partly because our basis is incomplete. The DFT code calculates the quasiparticle levels. Our own scripts extrapolate them in plane waves and k-points, interpolate the corrections onto the crystal's denser bands, and for heavy atoms may estimate spin–orbit coupling from its effect in r²SCAN.", "caveats": ["One step of GW depends on its start. From PBE it usually leaves gaps too narrow, most with shallow filled d levels, or where it more than doubles PBE's gap."]}, "notes": ["G₀W₀ from PBE, by the DFT code, on the structure that r²SCAN+rVV10 relaxed in the DFT code, with the screening's full dependence on frequency and without spin–orbit coupling or phonons."], "values": {"band_gap_by_G₀W₀_from_PBE_in_eV": 1.21, "least_direct_gap_by_G₀W₀_from_PBE_in_eV": 1.21, "excess_of_the_least_direct_gap_over_the_band_gap_by_G₀W₀_from_PBE_in_eV": 0}, "structure": {"cell": {"a": 5.886}, "sites": [["In", "4a", 0, 0, 0], ["P", "4c", 0.25, 0.25, 0.25]], "relaxed_in": "r²SCAN+rVV10", "starting_structure": "a measured one from the Crystallography Open Database"}, "notes_on_the_results": {"notes": ["Band gap by G₀W₀: 1.21 eV, direct, at Γ.", "In PBE, G₀W₀'s two edge states lie 0.64 eV apart. With bare exact exchange in place of PBE's exchange and correlation they would lie 5.8 eV apart, so screening takes back 4.6 eV. The quasiparticles' weights Z are 0.74 at the top and 0.76 at the bottom.", "Convergence: 343 k-points, with the screening and the empty bands cut off at 100 eV, give an unconverged 1.18 eV. Extrapolating the mesh, from 125 and 343 points, changes that by +0.03 eV. Extrapolating the basis, by runs with harder PAW files and cutoffs of up to 600 eV on a coarser mesh, changes it by −0.01 eV. The numerical error is about ±0.06 eV, mostly from the basis.", "Spin–orbit coupling narrows r²SCAN's gap by 0.03 eV."], "on_the_method": {"caveats": ["The numerical error is about ±0.06 eV, mostly from the basis."], "uncertainty_of_the_calculation": {"band gap": "0.06 eV"}}}, "run_times": {"this_calculation": ["G₀W₀@PBE quasiparticle energies with their ground state, 6 runs (2 atoms): from 1 s (2×2×2 k-mesh, 125 bands, 100 eV screening cutoff) to 1.8 min (2×2×2 k-mesh, 1,714 bands, 600 eV screening cutoff) on 4 vCPUs, summing to 5.1 min.", "r²SCAN+rVV10 single point with band energies (2 atoms, 6×6×6 k-mesh, bands at 28 k-points): 3 s on 4 vCPUs (Intel Xeon).", "r²SCAN single point, 2 runs (2 atoms): 1 s (6×6×6 k-mesh) and 2 s (9×9×9 k-mesh) on 4 vCPUs (Intel Xeon).", "r²SCAN single point with band energies, 3 runs (2 atoms, 6×6×6 k-mesh): from 1 s (bands at 1 k-point) to 3 s (bands at 8 k-points) on 4 vCPUs (Intel Xeon), summing to 6 s.", "r²SCAN+SOC single point with band energies (2 atoms, 6×6×6 k-mesh, with a search for the band edges over many further k-points): 6 s on 4 vCPUs (Intel Xeon).", "Together these used 22 vCPU-minutes."]}}